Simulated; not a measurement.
{"film": "amorphous InGaZnO₄ of low density (4.75 g/cm³)", "defect": "one N in place of an O", "series": "N atoms in place of O in amorphous InGaZnO₄ of low density (4.75 g/cm³), from site to site", "method": "Plane-wave PAW DFT in our DFT code, at the one k-point (¼, ¼, ¼) and at the film's own fixed lattice. r²SCAN found the structures, with the middle of a smooth cutoff at 330 eV in the searches and then at 540 eV. HSE06, DD-PBE0 and HISS are single points at those structures, at 510 eV. DD-PBE0 has 1/ε∞ = 0.337 of exact exchange, by the film's calculated ε∞, and HISS is a double range-separated hybrid. An even number of electrons was relaxed without spin, and then tested for a lower magnetic state in r²SCAN, but not in the hybrids. \"HSE06, relaxed\" is no single point, but has each structure converged again in HSE06. At each charge DFT relaxed starting structures about the site. Where a first round of those gave a form of the wanted sort, with an even number of electrons, a learned potential proposed more. The lowest form of that sort was taken, which needn't be the lowest in the cell. Where hops were searched, it then settled, step by step, into any lower minimum that it reaches with its charge kept, either over less than 0.2 eV or, if that minimum is no hop away, by a way no higher than its lowest hop. The film wasn't annealed about it. At −1 it's the ion N³⁻ at the chosen O's site, or within 2.5 Å of it. At 0 that N has one hole, and at +1 it's bonded to a neighbouring O, wherever the two then lie. A lone N with two holes, or one that is bonded to several O, wasn't searched. A single hole counts as trapped if two atoms have at least 0.45 of its spin in r²SCAN, by Hirshfeld's moments. r²SCAN tends to spread a hole, and to distort the film too little about it. It may find none where a hybrid would, and the hybrids' single points may bind one too weakly. That, or a missed form, would make the correlation energy U too low. A formation energy has the Fermi level at the same method's conduction edge, counts N from ½N₂ and O from ½O₂ at rest, and has Kumagai and Oba's correction for a charge's images. A level (q/q′) is the Fermi level at which those charges' lowest forms tie. Unless they say otherwise, levels are counted from the same method's conduction edge in the perfect cell, with its atoms at rest, so a positive one is in the band. The valence edge is that cell's highest filled level, and a level under it means that the holes would rather be in the band. Two charges' forms may lie at different places, and what is calculated from both then includes the energy of that move. The edges are from a 2×2×2 mesh through Γ. Electrons that spread over more than a quarter of the atoms are the band's, and give no value. Atoms' charges and spins, lengths and harmonic wavenumbers are r²SCAN's, the last with all but the defect's own atoms held. A free energy adds the ideal gases, those atoms' modes and an O₂'s spin states, less the chosen O's three modes for each O of the film that those atoms include or replace, and no other change in the film's vibrations or edges. To see whether the glass itself had relaxed, each of r²SCAN's forms was undone and relaxed, which can miss a gain. A form one hop away wasn't, and may include one. It's the end of a hop that was recorded, and others may end lower. In, Ga and Zn count as bonded to O, F or N within 2.65, 2.35 and 2.5 Å, and to Cl within 0.35 more. Two anions are bonded within 2.1 Å, or 2.3 with Cl. A metal's count of O leaves out an added O₂. Its bond to O is broken or made if it passes that length by 0.15 Å on both sides. Coordinates are in Å from the middle of the defect's anions, or from the O that has most of a lone hole, as are a form's distances to the chosen site and to other forms. The film's change leaves out any atom that is added or taken out, with its bonds.", "film's_making": "The film is modelled by 8 cubic, periodic and stoichiometric cells of 168 atoms, with no surface and no hydrogen of their own. A learned potential cooled each from a melt, at 10 K/ps from 1,900 to 700 K, in a swollen box that it then released, which left it less dense, with wider voids. r²SCAN relaxed the cells to zero pressure, though a cube keeps a shear stress of about 1 GPa, and aged them: it put a vacancy (neutral, and +2) or a proton at each O, or a hydride beside each metal atom, relaxed, undid that and relaxed again, and kept any form that was over 0.04 eV lower with no O–O or metal–metal bond. A wider search can still find lower ones. A sputtered or ALD film isn't made so, and its structure may differ.", "known_errors": "At 30 sites of ten such defects in three compositions, r²SCAN's search was repeated with up to twice the starts and other random shakes. Of their 55 forms, 51 kept their energy within 0.05 eV. The other four differed by 0.3 to 0.5 eV (20 to 35% of r²SCAN's mean gap), two each way, so a search can miss a lower form. In cells four times as large, relaxed again in r²SCAN at the lower cutoff and with no new search, 55 formation energies moved by 0.13 eV, and 39 levels by 0.12 (root mean squares; both about 9% of that gap). Those of charged added O, of two holes and of two trapped electrons moved by up to 0.5. At the same structures, 16 r²SCAN levels differed in VASP by 0.04 eV, and 47 formation energies by 0.08 (root mean squares; 3 and 6% of that gap). From each method's conduction edge, 27 two-electron levels of added O, and of N, F or Cl in an O's place, lay on average 0.60 eV higher in r²SCAN than in the RPA with G₀W₀'s edge, and 0.42 higher in HSE06 (20 and 14% of G₀W₀'s gap). DD-PBE0's and HISS's differed from the RPA's by 2 and 4% of it (root mean squares).", "lab_check": "No energy or level of this defect in an amorphous film was compared with a measurement, so those and their trends with composition are unchecked. In crystals, the enthalpies of making Zn₃N₂, GaN and InN from their metals' oxides and N₂, with O₂ given off, were compared with measured ones, at 298 K and with r²SCAN's harmonic modes. HSE06's were 8% too low (0.39 eV for each N; a root mean square), which misses our bar of 0.2 eV, DD-PBE0's 8%, r²SCAN's 6% and HISS's 3%. HSE06's changes between metals were off by 22% of the measured changes, within our bar of 50%. In crystalline ZnO, the (0/−1) level's depth under the conduction edge was compared with a measured optical threshold. HSE06's was 45% too shallow (0.95 eV), which misses our bar of 0.3 eV, r²SCAN's 72%, DD-PBE0's 30% and HISS's 27%, though a threshold can overstate a level's depth. There HSE06 puts most of the neutral form's hole on N, as is observed. The level's change between oxides is unchecked. HSE06's gap of amorphous InGaZnO₄ is 21% under measured ones, and DD-PBE0's and HISS's are 8 to 9% over.", "cell": {"atoms": "In24 Ga24 Zn24 O96", "side_Å": 13.65, "film's_density_g/cm³": 4.75}, "site": "cell 3, site 119 (InZn3), an O that was chosen at random, apart from its cell's others", "that_O_in_the_perfect_film": {"its_metals_(and_how_many_O_each_has)": "Zn at 1.95 Å (4 O), Zn at 2.00 Å (4 O), Zn at 2.05 Å (4 O), In at 2.06 Å (6 O)", "Bader_charge_e": -1.29, "electron's_potential_energy_over_the_mean_at_O_eV": 0.25, "atoms_within_3.5_Å_of_it_xyz": "O 0.00 0.00 0.00; Zn -1.31 0.97 1.07; Zn -0.14 1.16 -1.63; Zn 1.91 0.65 0.35; In 0.53 -1.97 -0.30; O 1.77 1.38 -1.39; O -0.22 1.09 2.64; O -1.40 2.39 -0.76; O 0.83 -2.03 1.99; O 0.86 -1.39 -2.54; O -1.62 -2.55 0.47; O 2.63 -1.54 -0.50; Zn 1.12 -0.29 3.02; O -3.15 0.65 0.58; O 2.76 0.42 1.97"}, "cell's_gap_eV": {"r²SCAN": 1.5, "HSE06": 2.6, "DD-PBE0": 4.14, "HISS": 3.46, "HSE06, relaxed": 2.64}, "calculated_static_permittivity_in_the_correction": 8.0, "charges": [{"charge": "+1", "starting_structures": "42", "it_is": "N bonded to an O", "bonds": ["O–N at 1.502 Å"], "its_anions": [{"atom": "O", "its_metals_(and_how_many_O_each_has)": "Ga at 1.96 Å (4 O), In at 2.08 Å (5 O)", "Bader_charge_e": -0.9}, {"atom": "N", "its_metals_(and_how_many_O_each_has)": "Zn at 1.93 Å (3 O), Zn at 2.05 Å (2 O), In at 2.15 Å (4 O)", "Bader_charge_e": -0.84}], "from_the_chosen_site_Å": 2.35, "film's_change": {"furthest_move": "Zn by 1.27 Å", "move_over_0.5_Å": "2 Zn, 6 O and 1 In", "bonds_broken": "4 In–O and 4 Zn–O", "bonds_made": "3 In–O, 1 Ga–O and 5 Zn–O"}, "atoms_within_3.5_Å_xyz": "O 0.44 -0.32 -0.52; N -0.44 0.32 0.52; Zn 0.40 -0.28 2.15; Ga -0.07 -2.14 -1.04; In 2.39 0.37 -0.37; In -2.40 -0.52 0.35; Zn -0.22 2.29 1.05; O -1.74 -1.56 -1.56; O 2.37 0.14 1.71; O -0.47 -3.27 0.34; O 2.20 0.34 -2.67", "its_own_atoms'_wavenumbers_cm⁻¹": [819, 655, 556, 470, 356, 227], "highest_filled_Kohn–Sham_level,_where_it's_over_the_valence_edge_and_lies_at_the_defect,_from_the_conduction_edge_eV": {"r²SCAN": -1.3, "HSE06": -2.36, "DD-PBE0": -3.87, "HISS": -3.23, "HSE06, relaxed": -2.31}, "formation_energy_eV": {"r²SCAN": 5.41, "HSE06": 5.57, "DD-PBE0": 6.39, "HISS": 6.28, "HSE06, relaxed": 5.59}, "of_which_the_images'_correction_in_r²SCAN_eV": 0.1, "to_add_for_a_free_energy_eV": {"against": "1 bar of N₂ and 0.2 bar of O₂"}}, {"charge": "0", "starting_structures": "7, of which 1 shared their charge with a band, or had no bond to hold it", "its_anions": [{"atom": "N", "its_metals_(and_how_many_O_each_has)": "Zn at 1.97 Å (3 O), Zn at 1.98 Å (3 O), Zn at 2.00 Å (2 O), In at 2.10 Å (5 O)", "Bader_charge_e": -1.24, "spin": 0.56}], "atoms_with_at_least_0.1_of_the_hole's_spin": [{"atom": "N", "its_metals_(and_how_many_O_each_has)": "Zn at 1.97 Å (3 O), Zn at 1.98 Å (3 O), Zn at 2.00 Å (2 O), In at 2.10 Å (5 O)", "Bader_charge_e": -1.24, "spin": 0.56, "is_the_defect's_own_atom": true}, {"atom": "O", "its_metals_(and_how_many_O_each_has)": "Zn at 1.92 Å (2 O), Zn at 1.95 Å (3 O), In at 2.21 Å (5 O), In at 2.23 Å (5 O)", "Bader_charge_e": -1.21, "spin": 0.16, "from_the_first_Å": 2.54, "is_the_defect's_own_atom": false}], "from_the_chosen_site_Å": 0.02, "film's_change": {"furthest_move": "Zn by 0.09 Å"}, "atoms_within_3.5_Å_xyz": "N 0.00 0.00 0.00; Zn -1.30 1.03 1.07; Zn -0.21 1.10 -1.63; Zn 1.87 0.58 0.41; In 0.54 -2.00 -0.35; O 1.70 1.29 -1.37; O -0.27 1.07 2.70; O -1.43 2.41 -0.80; O 0.84 -2.06 2.00; O -1.64 -2.57 0.47; O 0.88 -1.44 -2.61; O 2.65 -1.62 -0.54; Zn 1.09 -0.32 3.04; O -3.15 0.70 0.61; O 2.78 0.39 1.99", "formation_energy_eV": {"r²SCAN": 4.73, "HSE06": 4.89, "DD-PBE0": 4.97, "HISS": 5.08, "HSE06, relaxed": 4.88}}, {"charge": "−1", "starting_structures": "22", "it_is": "a nitride ion", "its_anions": [{"atom": "N", "its_metals_(and_how_many_O_each_has)": "Zn at 1.89 Å (2 O), Zn at 1.94 Å (3 O), Zn at 1.95 Å (2 O), In at 2.04 Å (5 O)", "Bader_charge_e": -1.5}], "from_the_chosen_site_Å": 0.07, "film's_change": {"furthest_move": "Zn by 0.36 Å", "bonds_broken": "1 Zn–O"}, "atoms_within_3.5_Å_xyz": "N 0.00 0.00 0.00; Zn -1.27 0.66 1.23; Zn -0.13 1.13 -1.58; Zn 1.79 0.66 0.40; In 0.57 -1.92 -0.38; O 1.84 1.40 -1.43; O -0.22 1.03 2.81; O -1.35 2.52 -0.94; O 0.92 -2.07 2.05; O -1.65 -2.61 0.51; O 0.99 -1.40 -2.66; O 2.71 -1.65 -0.58; O -3.11 0.73 0.65; Zn 1.19 -0.32 3.03; O 2.83 0.43 1.94", "its_own_atoms'_wavenumbers_cm⁻¹": [718, 597, 470], "highest_filled_Kohn–Sham_level,_where_it's_over_the_valence_edge_and_lies_at_the_defect,_from_the_conduction_edge_eV": {"r²SCAN": -0.39, "HSE06": -1.33, "DD-PBE0": -2.75, "HISS": -2.02, "HSE06, relaxed": -1.43}, "formation_energy_eV": {"r²SCAN": 4.32, "HSE06": 4.06, "DD-PBE0": 3.51, "HISS": 3.9, "HSE06, relaxed": 4.01}, "of_which_the_images'_correction_in_r²SCAN_eV": 0.16, "to_add_for_a_free_energy_eV": {"against": "1 bar of N₂ and 0.2 bar of O₂", "100 °C": -0.05}}], "between_the_charges'_forms_in_r²SCAN_Å": {"+1 and 0": 2.4, "+1 and −1": 2.3, "0 and −1": 0.1}, "levels_from_the_conduction_edge_eV": {"(+1/−1)": {"r²SCAN": -0.54, "HSE06": -0.76, "DD-PBE0": -1.44, "HISS": -1.19, "HSE06, relaxed": -0.79}, "(+1/0)": {"r²SCAN": -0.68, "HSE06": -0.68, "DD-PBE0": -1.41, "HISS": -1.19, "HSE06, relaxed": -0.71}, "(0/−1)": {"r²SCAN": -0.41, "HSE06": -0.83, "DD-PBE0": -1.46, "HISS": -1.18, "HSE06, relaxed": -0.87}}, "those_levels_over_the_valence_edge_eV": {"(+1/−1)": {"r²SCAN": 0.96, "HSE06": 1.85, "DD-PBE0": 2.7, "HISS": 2.27, "HSE06, relaxed": 1.85}, "(+1/0)": {"r²SCAN": 0.82, "HSE06": 1.93, "DD-PBE0": 2.73, "HISS": 2.27, "HSE06, relaxed": 1.93}, "(0/−1)": {"r²SCAN": 1.09, "HSE06": 1.77, "DD-PBE0": 2.68, "HISS": 2.28, "HSE06, relaxed": 1.77}}, "correlation_energy_U,_the_second_electron's_level_less_the_first's_eV": {"r²SCAN": 0.27, "HSE06": -0.15, "DD-PBE0": -0.05, "HISS": 0.01, "HSE06, relaxed": -0.16}, "stablest_of_these_charges_at_the_conduction_edge,_before_any_hop": {"r²SCAN": "−1", "HSE06": "−1", "DD-PBE0": "−1", "HISS": "−1", "HSE06, relaxed": "−1"}, "those_methods_agree_on_it": true, "formation_energy_of_this_site's_bare_vacancy,_before_any_settling_elsewhere,_by_charge_eV": {"+2": {"r²SCAN": 3.27, "HSE06": 3.57, "DD-PBE0": 5.02, "HISS": 4.71, "HSE06, relaxed": 3.64}, "0": {"r²SCAN": 3.29, "HSE06": 3.24, "DD-PBE0": 3.44, "HISS": 3.72, "HSE06, relaxed": 3.22}}, "energy_of_filling_it_from_½N₂,_with_electrons_at_the_conduction_edge_eV": {"from charge 0 to −1": {"r²SCAN": 1.03, "HSE06": 0.82, "DD-PBE0": 0.07, "HISS": 0.18, "HSE06, relaxed": 0.79}, "from charge +2 to −1": {"r²SCAN": 1.06, "HSE06": 0.49, "DD-PBE0": -1.51, "HISS": -0.81, "HSE06, relaxed": 0.37}}, "note_on_the_runs": "A run of rough relaxations has up to four, with the time of all and the steps of the longest.", "run_times": ["rough r²SCAN relaxations of a search, in our DFT code, 34 runs (168 atoms): 87 to 1,613 s each on 4 vCPUs (AMD EPYC, Intel Xeon).", "relaxations with a learned potential, and not DFT, 2 runs (168 atoms): 6 to 7 s each on one shared H100.", "r²SCAN relaxation and single point, in our DFT code, 4 runs (168 atoms): 251 to 785 s each on 8 vCPUs (AMD EPYC, Intel Xeon).", "single points in HSE06, DD-PBE0, HISS, with the search for lower states, in our DFT code, 3 runs (168 atoms): 45 to 123 s each on one H100.", "HSE06 relaxation and single point, in our DFT code, 3 runs (168 atoms): 25 to 73 s each on one H100.", "r²SCAN force constants by finite differences, in our DFT code, 3 runs (168 atoms): 302 to 1,261 s each on 8 vCPUs (AMD EPYC, Intel Xeon).", "the molecule N₂ in each method, with its modes, in our DFT code (2 atoms): 230 s on 8 vCPUs (AMD EPYC).", "the molecule O₂ in each method, in our DFT code (2 atoms): 75 s on one H200.", "rough r²SCAN relaxations of a search, in our DFT code (168 atoms): 65 s on 8 vCPUs (AMD EPYC).", "single points in HSE06, DD-PBE0, HISS, with the search for lower states, in our DFT code (168 atoms): 40 s on one H200.", "HSE06 relaxation and single point, in our DFT code (168 atoms): 25 s on one H200.", "single points in r²SCAN, HSE06, DD-PBE0, HISS, with the search for lower states, in our DFT code (168 atoms): 146 s on one H200.", "single points in HSE06, with the search for lower states, in our DFT code (168 atoms): 39 s on one H200."]}